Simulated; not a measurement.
{"material": "amorphous Zn₄₃Sn₄₀Hf₁₇ oxide", "nominal_atomic_percent": {"Hf": 6.61, "O": 61.09, "Sn": 15.56, "Zn": 16.73}, "how_its_cells_were_made": "The learned potential PET-MAD-S 1.6 cooled 6 melts of about 102 atoms (starting temperature 3100 to 3700 K) at 70 to 200 K/ps, with its pressure corrected to DFT's, to 45% of their starting temperature, and then to 300 K in a few ps. VASP, in r²SCAN+rVV10 without spin, then relaxed each glass's atoms and volume at 0 K. Springs kept the hot anions from pairing. So fast a quench leaves more disorder than a real glass has, and the composition may really crystallise or unmix.", "cell": "Number 3 of 6. One cell's values scatter about the glass's.", "atoms_in_the_cell": {"Hf": 7, "O": 61, "Sn": 15, "Zn": 17}, "structure": {"method": "A learned potential's quench, last relaxed in r²SCAN+rVV10 by our DFT code.", "cubic_cell_side_angstrom": 10.674, "positions_angstrom": {"Hf": [[10.49, 0.94, 4.36], [9.47, 9.59, 1.17], [3.18, 8.04, 7.25], [2.96, 10.61, 5.3], [7.65, 8.84, 4.56], [6.89, 8.7, 8.56], [4.17, 8.33, 10.2]], "O": [[0.95, 9.8, 1.62], [3.6, 6.16, 6.01], [4.48, 4.6, 3.56], [9.36, 0.49, 2.76], [1.08, 10.03, 4.66], [1.14, 1.76, 2.89], [10.17, 3.33, 8.85], [7.27, 4.59, 4.73], [4.05, 4.84, 0.52], [7.4, 0.04, 8.31], [2.27, 8.61, 9.14], [3.11, 7.12, 3.42], [8.62, 7.49, 8.15], [9.82, 0.59, 0.01], [8.23, 8.75, 10.37], [2.73, 10.08, 7.12], [6.39, 4.8, 1.6], [7.58, 2.42, 10.35], [5.03, 8.16, 1.54], [2.0, 1.86, 5.41], [0.62, 7.21, 3.92], [5.45, 4.07, 9.05], [3.47, 6.49, 8.75], [1.95, 4.47, 3.82], [3.83, 2.14, 2.72], [10.32, 7.71, 0.84], [6.16, 9.88, 3.68], [4.86, 8.57, 8.14], [9.77, 3.0, 4.05], [4.91, 1.8, 0.39], [1.19, 1.18, 8.4], [5.74, 9.69, 10.09], [7.11, 2.48, 2.68], [8.2, 5.3, 10.01], [4.6, 3.7, 6.07], [7.37, 3.07, 7.36], [3.9, 8.8, 5.34], [9.57, 5.13, 2.34], [5.99, 7.18, 9.94], [9.22, 10.01, 5.29], [3.25, 10.06, 3.15], [6.09, 7.22, 4.16], [7.09, 8.58, 6.47], [9.88, 1.77, 6.25], [2.58, 3.86, 8.83], [1.22, 7.48, 6.53], [8.45, 8.51, 2.64], [7.38, 0.1, 1.04], [8.91, 7.21, 4.96], [4.91, 1.39, 8.39], [9.21, 4.91, 6.73], [10.04, 3.02, 0.98], [1.22, 4.49, 6.43], [6.17, 5.92, 6.91], [7.25, 1.52, 5.44], [4.61, 1.26, 5.18], [2.09, 2.05, 0.28], [0.36, 5.86, 9.61], [1.52, 4.79, 1.31], [2.73, 7.06, 0.63], [3.23, 10.16, 0.15]], "Sn": [[3.4, 2.99, 4.47], [8.54, 3.28, 5.7], [8.02, 6.5, 6.58], [1.7, 6.01, 5.23], [5.73, 2.08, 6.75], [0.36, 1.98, 10.0], [8.46, 1.73, 1.37], [0.42, 3.67, 2.64], [5.42, 5.55, 5.1], [3.22, 5.61, 2.16], [6.16, 5.29, 10.4], [2.31, 5.43, 10.03], [2.63, 0.71, 1.67], [4.65, 8.51, 3.46], [6.3, 0.9, 9.94]], "Zn": [[9.28, 7.13, 9.9], [7.76, 4.5, 2.86], [1.33, 8.42, 0.16], [9.7, 6.98, 2.81], [5.36, 3.09, 1.74], [6.74, 8.87, 1.07], [4.21, 4.92, 7.78], [0.11, 5.01, 7.9], [6.25, 1.1, 3.76], [8.23, 3.61, 8.95], [8.52, 0.42, 6.83], [9.85, 4.93, 0.32], [2.52, 10.62, 8.99], [3.88, 2.76, 9.75], [10.58, 8.48, 5.5], [1.61, 8.69, 3.09], [1.07, 2.56, 7.05]]}}, "density": {"method": "The volume that VASP's r²SCAN+rVV10 gave after the learned potential's quench.", "known_error": "It was 4% from the measured density (root mean square) in 45 oxide glasses and dense films.", "g_per_cm3": 6.99}, "thermal_conductivity": {"method": "Calculated by the harmonic theory of Allen and Feldman, in r²SCAN+rVV10 without spin, by our plane-wave PAW DFT code. That relaxed the cell's atoms again at its volume, to 0.003 eV/Å, and found its force constants by perturbation theory, at 500 eV and Γ. They were interpolated to 4×4×4 wavevectors, with the long-ranged forces of the Born charges. A mode's diffusivity sums its couplings to the others by the heat flux, and we gave that sum's delta function a Gaussian's standard deviation of 1 meV, which is four spacings of the lower half of the modes. The modes have Bose–Einstein statistics, and the structure is frozen at every temperature. Anharmonicity, the long free paths of sound waves, any electrons' heat and a film's interfaces are left out.", "known_error": "It usually reads low, and it failed its check on films. For about 55 bulk oxide glasses at room temperature, it gave a median 0.8 of the measured value, and 0.65 to 1.1 for eight in ten. About a quarter of those were measured as diffusivities, which we multiplied by our own heat capacities. For 19 oxide and nitride films the median was 0.8 too, but that range was 0.5 to 1.6, and it predicted the changes between one laboratory's films no better than assuming none. In–Zn and In–Ga–Zn oxides read 0.45 to 0.75, and no oxide of Hf or Zr could be checked. Other temperatures are nearly unchecked, and the cold values can be much lower still, as Si₃N₄'s was at 100 K.", "at_300_k_w_per_m_k": 0.827, "along_x_y_and_z_at_300_k_w_per_m_k": [0.8, 0.812, 0.869], "by_temperature_w_per_m_k": {"100 K": 0.447, "150 K": 0.597, "200 K": 0.702, "250 K": 0.776, "300 K": 0.827, "400 K": 0.889, "500 K": 0.923, "600 K": 0.943}}, "dielectric_response": {"method": "Perturbation theory in r²SCAN+rVV10 by our DFT code, on a shifted 2×2×2 mesh, with the ions' part from the harmonic modes at Γ. One soft mode can dominate that part in a cell.", "known_error": "These weren't themselves checked against measurements. In 356 oxide cells both constants were a median 2% above those of a method in VASP, whose static constant erred by about 25% against measured oxides. That one was 1.6 to 1.8 times too high for five of nine films with much La or Zr, and only 0.4 to 0.6 of the four highest measured constants, those of Nb₂O₅, SrTa₂O₆, LaLuO₃ and a bismuth borate.", "electronic_dielectric_constant": 4.32, "static_dielectric_constant": 16.9, "mean_born_charges_e": {"Hf": 4.95, "O": -2.18, "Sn": 4.04, "Zn": 2.23}}, "notes_on_the_results": {"remarks": ["1 of the 6 melts showed Bragg peaks at first, and ended amorphous only when cooled again, faster."]}, "run_times": ["r²SCAN+rVV10 relaxation, perturbation theory with a field and Allen–Feldman sums in our DFT code (100 atoms): 618 s on 16 vCPUs (AMD EPYC)."]}